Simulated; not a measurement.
{"formula": "ZnMnRuO6", "space_group": "P4_2nm", "property": "Mössbauer parameters", "of": {"nucleus": "99Ru"}, "method": {"name": "r²SCAN", "program": "dft", "known_error": "In our tests its isomer shifts missed 11 measured ones by 0.06 mm/s on average, of a range of 1.9."}, "notes": ["The parameters are for atoms at rest. Velocities are for the γ ray of 89.4 keV. They are calculated without the U, on the structure and in the magnetic order that r²SCAN+U gave. The coupling is eQVzz, for the excited level's tabulated quadrupole moment Q of +231 mb (Stone, IAEA, INDC(NDS)-0833, 2021).", "The hyperfine field rests on the calculated magnetic order, leaves out its orbital and dipolar parts, which can be as large, and isn't given as a value. In our tests on two oxides, with parallel spins, it was 0.9 and 2.9 times the measured one.", "The isomer shift is against Ru metal, from the density at the nucleus by a straight line that is fitted to the measured shifts of 11 sites. Four of those are complex ions, which we calculated in salts of our own choice. We haven't compared this nucleus's calculated couplings with measured ones.", "The gradients are those of the magnetic state, whose order, uneven filling of the orbitals or slight distortion can give a site a gradient or an asymmetry that the structure's symmetry forbids.", "The gradient at Ru depends on how its open d shell is filled, which spin–orbit coupling, left out here, can change. In our tests on four salts of Fe with nearly degenerate d orbitals, the splittings were mostly 1.6 to 3 times too large.", "The remaining notes are on the crystal's structure and ground state.", "r²SCAN+U can choose the wrong magnetic order, or give one to a crystal that really has none."], "caution": "The crystal's structure or ground state is in some doubt; see the notes after the results.", "structure": {"cell": {"a": 4.513, "c": 8.928}, "sites": [["Zn", "2a", 0, 0, 0], ["Mn", "2a", 0, 0, 0.3342], ["Ru", "2a", 0, 0, 0.6697], ["O", "4c", 0.1863, 0.1863, 0.4986], ["O", "4c", 0.2074, 0.2074, 0.8232], ["O", "4c", 0.2037, 0.2037, 0.1744]], "relaxed_in": "r²SCAN+U (U = 1.7 eV on Mn)", "starting_structure": "a calculated one from the Alexandria database"}, "values": {"sites": {"Ru": {"isomer_shift_mm_per_s": 0.22, "quadrupole_coupling_mm_per_s": -0.91, "Vzz_1e21_V_per_m2": -11.7, "asymmetry": 0.46, "Vzz_axis": "along c", "contact_hyperfine_field_T": null}}}, "ground_state": {"method": "r²SCAN+U", "program": "dft", "energy_above_hull_meV_per_atom": 73, "magnetic_order": "antiferromagnetic"}, "notes_on_the_results": {"notes": ["At Ru the calculation gives a contact hyperfine field of size 30.0 T.", "By Löwdin's projections, Ru's d orbitals hold 5.93 electrons, and dxy + dx²−y² − (dxz + dyz)/2 − dz² is −0.20, with z along the axis of Vzz. These counts move charge from anions to cations, so they compare only between sites with like neighbours, and to about 0.03 electron. A positive imbalance makes Vzz more positive, but uneven p orbitals, which aren't counted, often outweigh it.", "The remaining notes are on the crystal's structure and ground state.", "The electrons with a U may settle in several states, and this is the lowest that a search found in this cell.", "The crystal has moments on Ru, which has no U, and in our tests on such compounds so narrow a gap in r²SCAN+U was typically a seventh of HSE06's.", "The ground state leaves out spin–orbit coupling, which is strong on Ru, and can change or remove the moments, and with them the order and any gap."]}, "run_times": {"this_property": ["r²SCAN single point (36 atoms, 32 k-points, spin-polarised): 1.8 min on 4 vCPUs (AMD EPYC).", "r²SCAN single point, 2 runs (36 atoms, 147 k-points, spin-polarised): 78 to 85 s each on 16 vCPUs (AMD EPYC).", "r²SCAN single point with electric field gradients (36 atoms, 147 k-points, spin-polarised): 72 s on 16 vCPUs (AMD EPYC).", "Together these used 70 vCPU-minutes."]}}